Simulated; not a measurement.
{"material": "ZnSe/GaAs₀.₉₃₇₅P₀.₀₆₂₅ on Ge(110)", "family": "junctions between semiconductors of different families", "design": {"substrate": "Ge", "face": "110", "first": "ZnSe", "second": "GaAs0.9375P0.0625"}, "junction": "ZnSe/GaAs₀.₉₃₇₅P₀.₀₆₂₅ on Ge(110)", "substrate": "Ge", "face": "110", "method": "VASP. Each layer is strained to the substrate's lattice and relaxed in r²SCAN+rVV10. Its band edges are HSE06's, plus the shift that spin–orbit coupling gives the valence edge in r²SCAN. A superlattice of the two, relaxed in r²SCAN, lines them up. An alloy's conduction edge is the centre of its lowest unfolded valley. Its valence edge comes from the centre of its cell's three top levels, split again by the standard three-band formula, with its parents' calculated splitting under this strain and the cell's own strength of spin–orbit coupling.", "check_against_measurements": {"summary": "Against 14 measured junctions between families, the barrier for holes missed by 0.38 eV on average and by up to 0.75. Ten have germanium or its tin alloy as one side, six of them from one laboratory, and all ten steps came out too large in size. Only two join a III–V to a II–VI, and both came out about 0.2 eV too small. The other two, with silicon and copper chloride, came out 0.6 eV too small, and silicon-rich layers were left out of these rules after that was seen. Ten were measured on (001), where the offset depends on the interface's make-up, and all were calculated on (110). Barriers for electrons missed by 0.34 on average, their changes were no better than predicting none, and the gaps weren't scored.", "properties": {"barrier for holes": {"bar": "missed, with values 0.38 eV off on average against a bar of 0.34, though its error in a change is 0.17 where predicting no change has 0.49", "least_change_taken_as_resolved": "0.65 eV"}}, "failed": {"barrier for electrons": "an error in a change of 0.34 eV, against a bar of 0.17 and 0.33 for predicting no change"}}, "limits": "The atoms are at rest and the interfaces abrupt. Each layer is taken as coherent and uniform, whether or not it could be grown so. This method's gaps are mostly too small, by up to about 0.3 eV in cubic III–V compounds, 0.5 in cubic II–VI ones and 0.9 in ZnO, so it can close a narrow gap that is really open. Real interfaces between families mix and dope each other, which is left out. Against the centre of the top levels in cells of 256 atoms, in r²SCAN without spin–orbit coupling, an alloy's valence edge was mostly within 0.04 eV, but up to 0.12 too low in alloys of very unlike anions, whose highest, partly localised level lay up to 0.18 above it. The small cell also mixes the valleys, so the conduction edge can lie 0.3 eV above the cell's lowest level, and is then uncertain by about 0.1.", "definition": "A barrier is the step in energy that a carrier meets in passing from the first layer into the second, as the mean of the superlattice's two interfaces. For electrons it is the second layer's conduction edge less the first's, and for holes the first layer's valence edge less the second's.", "barriers_eV": {"HSE06": {"electrons": -0.04, "holes": -0.954}, "HSE06 with spin–orbit coupling": {"electrons": -0.04, "holes": -0.929}}, "alignment_as_calculated": "of type I, with both carriers in the second layer, though its smaller barrier is near enough to zero for the method's error to change the type", "first_layer": {"material": "ZnSe", "cell": "four atoms", "unstrained_a_by_Vegards_law_A": 5.647, "mean_strain_in_plane_percent": 0.05, "strain_along_growth_axis_percent": -0.03, "mean_tensile_stress_in_plane_GPa": 0.1, "mean_bond_lengths_A": {"Zn–Se": 2.446}, "band_gap_eV": {"HSE06": 2.442, "HSE06 with spin–orbit coupling": 2.319}, "HSE06_valleys_above_conduction_edge_eV": {"Γ": [0.0], "L": [1.22, 1.22, 1.22, 1.22], "X": [1.38, 1.38, 1.39], "Δ": [1.51, 1.51, 1.51]}, "r2SCAN_splitting_of_top_two_valence_bands_eV": 0.002, "structure_before_relaxing": {"cell_A": [[3.995, 0.0, 0.0], [0.0, 5.65, 0.0], [0.0, 0.0, 3.992]], "symbols": ["Zn", "Se", "Zn", "Se"], "positions_A": [[0.0, 0.0, 0.998], [0.0, 1.412, 2.994], [1.998, 2.825, 2.994], [1.998, 4.238, 0.998]]}, "structure_after_relaxing": {"cell_A": [[3.995, 0.0, 0.0], [0.0, 5.65, 0.0], [0.0, 0.0, 3.992]], "symbols": ["Zn", "Se", "Zn", "Se"], "positions_A": [[0.0, 0.0, 0.998], [0.0, 1.412, 2.994], [1.998, 2.825, 2.994], [1.998, 4.238, 0.998]]}}, "second_layer": {"material": "GaAs0.9375P0.0625", "cell": "one special quasirandom structure of 32 atoms", "unstrained_a_by_Vegards_law_A": 5.638, "mean_strain_in_plane_percent": 0.21, "strain_along_growth_axis_percent": -0.15, "mean_tensile_stress_in_plane_GPa": 0.4, "mean_bond_lengths_A": {"Ga–As": 2.448, "Ga–P": 2.385}, "band_gap_eV": {"HSE06": 1.447, "HSE06 with spin–orbit coupling": 1.35}, "HSE06_valleys_above_conduction_edge_eV": {"Γ": [0.0], "L": [0.31, 0.31, 0.34, 0.34], "Δ": [0.57, 0.57, 0.58], "X": [0.6, 0.6, 0.61]}, "splitting_of_top_two_valence_bands_from_its_parents_under_this_strain_eV": 0.016, "small_cells_own_highest_level_above_the_valence_edge_eV": 0.002, "structure_before_relaxing": {"cell_A": [[7.99, 0.0, 0.0], [0.0, 11.3, 0.0], [0.0, 0.0, 7.963]], "symbols": ["Ga", "As", "Ga", "As", "Ga", "As", "Ga", "As", "Ga", "As", "Ga", "As", "Ga", "As", "Ga", "As", "Ga", "As", "Ga", "As", "Ga", "As", "Ga", "As", "Ga", "As", "Ga", "As", "Ga", "As", "Ga", "P"], "positions_A": [[0.0, 0.0, 0.995], [0.0, 1.412, 2.986], [1.998, 2.825, 2.986], [1.998, 4.238, 0.995], [0.0, 0.0, 4.977], [0.0, 1.412, 6.968], [1.998, 2.825, 6.968], [1.998, 4.238, 4.977], [0.0, 5.65, 0.995], [0.0, 7.062, 2.986], [1.998, 8.475, 2.986], [1.998, 9.888, 0.995], [0.0, 5.65, 4.977], [0.0, 7.062, 6.968], [1.998, 8.475, 6.968], [1.998, 9.888, 4.977], [3.995, 0.0, 0.995], [3.995, 1.412, 2.986], [5.993, 2.825, 2.986], [5.993, 4.238, 0.995], [3.995, 0.0, 4.977], [3.995, 1.412, 6.968], [5.993, 2.825, 6.968], [5.993, 4.238, 4.977], [3.995, 5.65, 0.995], [3.995, 7.062, 2.986], [5.993, 8.475, 2.986], [5.993, 9.888, 0.995], [3.995, 5.65, 4.977], [3.995, 7.062, 6.968], [5.993, 8.475, 6.968], [5.993, 9.888, 4.977]]}, "structure_after_relaxing": {"cell_A": [[7.99, 0.0, 0.0], [0.0, 11.3, 0.0], [0.0, 0.0, 7.962]], "symbols": ["Ga", "As", "Ga", "As", "Ga", "As", "Ga", "As", "Ga", "As", "Ga", "As", "Ga", "As", "Ga", "As", "Ga", "As", "Ga", "As", "Ga", "As", "Ga", "As", "Ga", "As", "Ga", "As", "Ga", "As", "Ga", "P"], "positions_A": [[-0.002, -0.001, 0.995], [-0.008, 1.401, 2.994], [1.998, 2.811, 2.994], [1.998, 4.238, 0.995], [-0.047, -0.039, 4.976], [-0.008, 1.401, 6.958], [1.998, 2.811, 6.958], [1.998, 4.239, 4.976], [-0.006, 5.66, 0.995], [-0.008, 7.076, 2.993], [1.998, 8.474, 2.989], [1.998, 9.889, 0.995], [-0.0, 5.65, 4.976], [-0.008, 7.076, 6.959], [1.998, 8.474, 6.963], [1.998, 9.893, 4.976], [3.997, -0.001, 0.995], [4.003, 1.401, 2.994], [5.993, 2.822, 2.985], [5.993, 4.24, 0.995], [4.042, -0.039, 4.976], [4.003, 1.401, 6.958], [5.993, 2.822, 6.967], [5.993, 4.239, 4.976], [4.002, 5.66, 0.995], [4.003, 7.076, 2.993], [5.993, 8.51, 3.029], [5.993, 9.887, 0.995], [3.995, 5.65, 4.976], [4.003, 7.076, 6.959], [5.993, 8.51, 6.923], [5.993, 9.887, 4.976]]}}, "superlattice_before_relaxing": {"cell_A": [[7.99, 0.0, 0.0], [0.0, 11.3, 0.0], [0.0, 0.0, 31.89]], "symbols": ["Zn", "Se", "Zn", "Se", "Zn", "Se", "Zn", "Se", "Zn", "Se", "Zn", "Se", "Zn", "Se", "Zn", "Se", "Zn", "Se", "Zn", "Se", "Zn", "Se", "Zn", "Se", "Zn", "Se", "Zn", "Se", "Zn", "Se", "Zn", "Se", "Zn", "Se", "Zn", "Se", "Zn", "Se", "Zn", "Se", "Zn", "Se", "Zn", "Se", "Zn", "Se", "Zn", "Se", "Zn", "Se", "Zn", "Se", "Zn", "Se", "Zn", "Se", "Zn", "Se", "Zn", "Se", "Zn", "Se", "Zn", "Se", "Ga", "As", "Ga", "As", "Ga", "As", "Ga", "As", "Ga", "As", "Ga", "As", "Ga", "As", "Ga", "As", "Ga", "As", "Ga", "As", "Ga", "As", "Ga", "As", "Ga", "As", "Ga", "As", "Ga", "As", "Ga", "P", "Ga", "As", "Ga", "As", "Ga", "As", "Ga", "As", "Ga", "As", "Ga", "As", "Ga", "As", "Ga", "As", "Ga", "As", "Ga", "As", "Ga", "As", "Ga", "As", "Ga", "As", "Ga", "As", "Ga", "As", "Ga", "P"], "positions_A": [[7.99, 0.0, 0.998], [7.99, 1.412, 2.994], [1.998, 2.825, 2.994], [1.998, 4.238, 0.998], [7.99, 0.0, 4.99], [7.99, 1.412, 6.986], [1.998, 2.825, 6.986], [1.998, 4.238, 4.99], [7.99, 0.0, 8.981], [7.99, 1.412, 10.977], [1.998, 2.825, 10.977], [1.998, 4.238, 8.981], [7.99, 0.0, 12.973], [7.99, 1.412, 14.969], [1.998, 2.825, 14.969], [1.998, 4.238, 12.973], [7.99, 5.65, 0.998], [7.99, 7.062, 2.994], [1.998, 8.475, 2.994], [1.998, 9.888, 0.998], [7.99, 5.65, 4.99], [7.99, 7.062, 6.986], [1.998, 8.475, 6.986], [1.998, 9.888, 4.99], [7.99, 5.65, 8.981], [7.99, 7.062, 10.977], [1.998, 8.475, 10.977], [1.998, 9.888, 8.981], [7.99, 5.65, 12.973], [7.99, 7.062, 14.969], [1.998, 8.475, 14.969], [1.998, 9.888, 12.973], [3.995, 0.0, 0.998], [3.995, 1.412, 2.994], [5.993, 2.825, 2.994], [5.993, 4.238, 0.998], [3.995, 0.0, 4.99], [3.995, 1.412, 6.986], [5.993, 2.825, 6.986], [5.993, 4.238, 4.99], [3.995, 0.0, 8.981], [3.995, 1.412, 10.977], [5.993, 2.825, 10.977], [5.993, 4.238, 8.981], [3.995, 0.0, 12.973], [3.995, 1.412, 14.969], [5.993, 2.825, 14.969], [5.993, 4.238, 12.973], [3.995, 5.65, 0.998], [3.995, 7.062, 2.994], [5.993, 8.475, 2.994], [5.993, 9.888, 0.998], [3.995, 5.65, 4.99], [3.995, 7.062, 6.986], [5.993, 8.475, 6.986], [5.993, 9.888, 4.99], [3.995, 5.65, 8.981], [3.995, 7.062, 10.977], [5.993, 8.475, 10.977], [5.993, 9.888, 8.981], [3.995, 5.65, 12.973], [3.995, 7.062, 14.969], [5.993, 8.475, 14.969], [5.993, 9.888, 12.973], [7.988, 11.299, 16.962], [7.983, 1.401, 18.961], [1.998, 2.811, 18.961], [1.998, 4.238, 16.962], [7.944, 11.261, 20.943], [7.983, 1.401, 22.925], [1.998, 2.811, 22.925], [1.998, 4.239, 20.943], [7.984, 5.66, 16.962], [7.982, 7.076, 18.96], [1.998, 8.474, 18.956], [1.998, 9.889, 16.962], [7.99, 5.65, 20.943], [7.982, 7.076, 22.926], [1.998, 8.474, 22.93], [1.998, 9.893, 20.943], [3.997, 11.299, 16.962], [4.003, 1.401, 18.961], [5.993, 2.822, 18.952], [5.993, 4.24, 16.962], [4.042, 11.261, 20.943], [4.003, 1.401, 22.925], [5.993, 2.822, 22.934], [5.993, 4.239, 20.943], [4.002, 5.66, 16.962], [4.003, 7.076, 18.96], [5.993, 8.51, 18.996], [5.993, 9.887, 16.962], [3.995, 5.65, 20.943], [4.003, 7.076, 22.926], [5.993, 8.51, 22.89], [5.993, 9.887, 20.943], [7.988, 11.299, 24.924], [7.983, 1.401, 26.922], [1.998, 2.811, 26.922], [1.998, 4.238, 24.924], [7.944, 11.261, 28.904], [7.983, 1.401, 30.887], [1.998, 2.811, 30.887], [1.998, 4.239, 28.904], [7.984, 5.66, 24.924], [7.982, 7.076, 26.921], [1.998, 8.474, 26.917], [1.998, 9.889, 24.924], [7.99, 5.65, 28.904], [7.982, 7.076, 30.888], [1.998, 8.474, 30.891], [1.998, 9.893, 28.904], [3.997, 11.299, 24.924], [4.003, 1.401, 26.922], [5.993, 2.822, 26.914], [5.993, 4.24, 24.924], [4.042, 11.261, 28.904], [4.003, 1.401, 30.887], [5.993, 2.822, 30.895], [5.993, 4.239, 28.904], [4.002, 5.66, 24.924], [4.003, 7.076, 26.921], [5.993, 8.51, 26.958], [5.993, 9.887, 24.924], [3.995, 5.65, 28.904], [4.003, 7.076, 30.888], [5.993, 8.51, 30.851], [5.993, 9.887, 28.904]]}, "superlattice_after_relaxing": {"cell_A": [[7.99, 0.0, 0.0], [0.0, 11.3, 0.0], [0.0, 0.0, 31.89]], "symbols": ["Zn", "Se", "Zn", "Se", "Zn", "Se", "Zn", "Se", "Zn", "Se", "Zn", "Se", "Zn", "Se", "Zn", "Se", "Zn", "Se", "Zn", "Se", "Zn", "Se", "Zn", "Se", "Zn", "Se", "Zn", "Se", "Zn", "Se", "Zn", "Se", "Zn", "Se", "Zn", "Se", "Zn", "Se", "Zn", "Se", "Zn", "Se", "Zn", "Se", "Zn", "Se", "Zn", "Se", "Zn", "Se", "Zn", "Se", "Zn", "Se", "Zn", "Se", "Zn", "Se", "Zn", "Se", "Zn", "Se", "Zn", "Se", "Ga", "As", "Ga", "As", "Ga", "As", "Ga", "As", "Ga", "As", "Ga", "As", "Ga", "As", "Ga", "As", "Ga", "As", "Ga", "As", "Ga", "As", "Ga", "As", "Ga", "As", "Ga", "As", "Ga", "As", "Ga", "P", "Ga", "As", "Ga", "As", "Ga", "As", "Ga", "As", "Ga", "As", "Ga", "As", "Ga", "As", "Ga", "As", "Ga", "As", "Ga", "As", "Ga", "As", "Ga", "As", "Ga", "As", "Ga", "As", "Ga", "As", "Ga", "P"], "positions_A": [[7.99, -0.004, 0.954], [7.992, 1.349, 3.0], [1.998, 2.76, 2.983], [1.998, 4.192, 0.981], [7.99, -0.055, 4.991], [7.99, 1.362, 6.985], [1.998, 2.776, 6.976], [1.998, 4.183, 4.974], [7.99, -0.05, 8.98], [7.99, 1.355, 10.982], [1.998, 2.769, 10.968], [1.998, 4.187, 8.973], [7.99, -0.071, 12.972], [7.991, 1.367, 14.965], [1.998, 2.828, 15.022], [1.998, 4.169, 12.964], [7.987, 5.653, 0.94], [7.991, 6.994, 2.995], [1.998, 8.403, 2.991], [1.998, 9.843, 1.004], [7.99, 5.595, 4.991], [7.99, 7.013, 6.984], [1.998, 8.426, 6.977], [1.998, 9.832, 4.977], [7.99, 5.601, 8.98], [7.99, 7.007, 10.982], [1.998, 8.42, 10.967], [1.998, 9.837, 8.973], [7.99, 5.578, 12.969], [7.991, 7.012, 14.966], [1.998, 8.471, 15.014], [1.998, 9.819, 12.963], [3.996, -0.004, 0.954], [3.994, 1.349, 3.0], [5.993, 2.755, 2.992], [5.993, 4.195, 1.002], [3.995, -0.055, 4.991], [3.995, 1.362, 6.985], [5.993, 2.775, 6.978], [5.993, 4.183, 4.978], [3.995, -0.05, 8.98], [3.996, 1.355, 10.982], [5.993, 2.769, 10.966], [5.993, 4.187, 8.973], [3.995, -0.071, 12.972], [3.994, 1.367, 14.966], [5.993, 2.822, 15.014], [5.993, 4.169, 12.962], [3.998, 5.653, 0.94], [3.995, 6.994, 2.995], [5.993, 8.403, 2.977], [5.993, 9.843, 0.981], [3.995, 5.595, 4.991], [3.996, 7.013, 6.984], [5.993, 8.427, 6.973], [5.993, 9.83, 4.967], [3.996, 5.601, 8.98], [3.996, 7.007, 10.982], [5.993, 8.422, 10.971], [5.993, 9.836, 8.973], [3.995, 5.578, 12.969], [3.994, 7.012, 14.966], [5.993, 8.469, 15.029], [5.993, 9.817, 12.974], [7.989, 11.286, 17.031], [7.982, 1.47, 18.963], [1.998, 2.877, 18.97], [1.998, 4.263, 16.962], [7.944, 11.322, 20.946], [7.984, 1.462, 22.927], [1.998, 2.872, 22.937], [1.998, 4.296, 20.956], [7.987, 5.644, 17.04], [7.982, 7.148, 18.966], [1.998, 8.545, 18.962], [1.998, 9.91, 16.944], [7.991, 5.707, 20.945], [7.982, 7.136, 22.927], [1.998, 8.531, 22.939], [1.998, 9.952, 20.954], [3.996, 11.286, 17.031], [4.004, 1.47, 18.963], [5.993, 2.893, 18.956], [5.993, 4.262, 16.945], [4.041, 11.322, 20.946], [4.002, 1.462, 22.927], [5.993, 2.88, 22.944], [5.993, 4.297, 20.954], [3.999, 5.644, 17.04], [4.004, 7.148, 18.966], [5.993, 8.583, 19.018], [5.993, 9.907, 16.967], [3.995, 5.707, 20.945], [4.004, 7.136, 22.927], [5.993, 8.57, 22.898], [5.993, 9.951, 20.961], [7.989, 11.357, 24.924], [7.983, 1.464, 26.918], [1.998, 2.874, 26.928], [1.998, 4.3, 24.932], [7.943, 11.335, 28.902], [7.981, 1.424, 30.907], [1.998, 2.795, 30.81], [1.998, 4.313, 28.907], [7.984, 5.718, 24.923], [7.982, 7.137, 26.916], [1.998, 8.533, 26.926], [1.998, 9.947, 24.932], [7.99, 5.725, 28.905], [7.979, 7.108, 30.906], [1.998, 8.466, 30.826], [1.998, 9.966, 28.908], [3.997, 11.357, 24.924], [4.002, 1.464, 26.918], [5.993, 2.883, 26.923], [5.993, 4.3, 24.932], [4.042, 11.335, 28.902], [4.004, 1.424, 30.907], [5.993, 2.812, 30.832], [5.993, 4.312, 28.911], [4.002, 5.718, 24.923], [4.004, 7.137, 26.916], [5.993, 8.571, 26.957], [5.993, 9.949, 24.928], [3.996, 5.725, 28.905], [4.007, 7.108, 30.906], [5.993, 8.507, 30.771], [5.993, 9.962, 28.896]]}, "run_times": ["r²SCAN+rVV10 relaxation of a strained layer in VASP, 2 runs (4 to 32 atoms): 89 to 1,000 s each on 16 vCPUs (AMD EPYC).", "r²SCAN and HSE06 levels of a strained layer in VASP, 2 runs (4 to 32 atoms): 162 to 1,422 s each on 16 vCPUs (AMD EPYC).", "r²SCAN levels of a strained layer, without and with spin–orbit coupling, in VASP, 2 runs (4 to 32 atoms): 37 to 669 s each on 16 vCPUs (AMD EPYC, Intel Xeon).", "r²SCAN relaxation of the superlattice in VASP (128 atoms): 1,302 s on 60 vCPUs (Intel Xeon)."]}